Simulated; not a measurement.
{"formula": "C16H14O4", "space_group": "P-1", "property": "Bader charges", "method": {"name": "r²SCAN+rVV10, with Bader's analysis of the density", "program": "our DFT code", "known_error": "In our tests on over 100 crystals, our DFT code's and VASP's mean charges of an element differed by 0.01 e in the median, and by about 0.3 e at most, in perchlorates, where our DFT code's match a calculation with all the electrons."}, "notes": ["Sites are numbered by element in the order of the structure's list, and are given only where an element's atoms differ by 0.05 e or more.", "A Bader charge is not an oxidation state: in a salt it's usually smaller, and in an alloy it also counts how the atoms share the space.", "Our own script averages the atoms' charges, and gives any maximum of the density on a bond between two like atoms of a non-metal or metalloid to those atoms.", "The remaining notes are on the crystal's structure and ground state.", "In a crystal of molecules, the gap in r²SCAN+rVV10 was typically 35 to 45% narrower than by G₀W₀ in our tests."], "structure": {"cell": {"a": 6.287, "b": 9.812, "c": 10.338, "alpha": 113.92, "beta": 90.39, "gamma": 97.87}, "sites": [["C", "2i", 0.0106, 0.3693, 0.1088], ["C", "2i", 0.0201, 0.5314, 0.1792], ["C", "2i", 0.0212, 0.7543, 0.6669], ["C", "2i", 0.0548, 0.8469, 0.3206], ["C", "2i", 0.0947, 0.8453, 0.8204], ["C", "2i", 0.1328, 0.2444, 0.6709], ["C", "2i", 0.1491, 0.4023, 0.7387], ["C", "2i", 0.1779, 0.7362, 0.8784], ["C", "2i", 0.1734, 0.6864, 0.5866], ["C", "2i", 0.1997, 0.6258, 0.1659], ["C", "2i", 0.2171, 0.7827, 0.241], ["C", "2i", 0.2885, 0.9659, 0.8318], ["C", "2i", 0.3382, 0.4951, 0.7238], ["C", "2i", 0.3597, 0.6642, 0.7884], ["C", "2i", 0.3879, 0.7175, 0.6654], ["C", "2i", 0.4596, 0.8893, 0.7328], ["H", "2i", 0.0332, 0.1033, 0.1153], ["H", "2i", 0.0691, 0.9683, 0.378], ["H", "2i", 0.1427, 0.2552, 0.3731], ["H", "2i", 0.15, 0.6152, 0.4741], ["H", "2i", 0.2339, 0.0525, 0.8049], ["H", "2i", 0.2421, 0.8053, 0.9881], ["H", "2i", 0.3202, 0.4605, 0.0422], ["H", "2i", 0.3533, 0.0225, 0.9425], ["H", "2i", 0.3631, 0.851, 0.2339], ["H", "2i", 0.4049, 0.2624, 0.6034], ["H", "2i", 0.383, 0.0849, 0.2093], ["H", "2i", 0.479, 0.9279, 0.6476], ["H", "2i", 0.5124, 0.703, 0.8534], ["H", "2i", 0.5069, 0.6588, 0.5975], ["O", "2i", 0.1579, 0.3133, 0.0353], ["O", "2i", 0.2901, 0.177, 0.596], ["O", "2i", 0.357, 0.573, 0.0826], ["O", "2i", 0.4875, 0.4368, 0.6539]], "relaxed_in": "r²SCAN+rVV10", "starting_structure": "a measured one from the Crystallography Open Database"}, "values": {"mean_charges_e": {"C": 0.19, "H": 0.13, "O": -1.2}, "charges_of_unlike_sites_e": {"C1": 0.94, "C2": -0.01, "C3": -0.1, "C4": -0.01, "C5": 0.04, "C6": 0.62, "C7": -0.01, "C8": 0.0, "C9": -0.08, "C10": 0.62, "C11": -0.01, "C12": 0.01, "C13": 0.93, "C14": -0.01, "C15": 0.04, "C16": 0.0, "H1": 0.02, "H2": 0.1, "H3": 0.05, "H4": 0.08, "H5": 0.03, "H6": 0.04, "H7": 0.65, "H8": -0.01, "H9": 0.09, "H10": 0.64, "H11": -0.01, "H12": 0.02, "H13": 0.07, "H14": 0.05}, "mean_basin_volumes_Å3": {"C": 8.7, "H": 5.8, "O": 16.4}}, "ground_state": {"method": "r²SCAN+rVV10", "program": "our DFT code", "energy_above_hull_meV_per_atom": 200, "magnetic_order": "none"}, "notes_on_the_results": {"notes": ["The remaining notes are on the crystal's structure and ground state.", "Its volume ends 6% smaller than in the measured structure from which it began. The calculation leaves out thermal and zero-point expansion."]}, "run_times": {"this_property": ["Our DFT code, r²SCAN+rVV10 single point with Bader charges (68 atoms, 72 k-points): 61 s on 16 vCPUs (Intel Xeon)."]}}